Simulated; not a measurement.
{"formula": "K4CdP2", "space_group": "R-3m", "property": "electric field gradients and quadrupole couplings", "method": {"name": "r²SCAN+rVV10", "program": "dft", "known_error": "In our tests on 74 crystals, 83 quadrupole couplings of various elements lay typically 10% from the measured ones, and within 25% four times in five, though small ones can be far off."}, "notes": ["The gradients are for atoms at rest. Vzz is the tensor's principal value of largest size. A coupling is the size of eQVzz/h, for the isotope's tabulated quadrupole moment Q (Stone, IAEA, INDC(NDS)-0833, 2021). A site's number counts its element's sites in the structure's order.", "The remaining notes are on the crystal's structure and ground state.", "The gap in r²SCAN+rVV10 is typically 20 to 30% too narrow, by our tests."], "structure": {"cell": {"a": 5.64, "c": 26.948}, "sites": [["K", "6c", 0, 0, 0.2079], ["K", "6c", 0, 0, 0.3925], ["Cd", "3a", 0, 0, 0], ["P", "6c", 0, 0, 0.0887]], "relaxed_in": "r²SCAN+rVV10", "starting_structure": "a calculated one from the Materials Project"}, "values": {"sites": {"K1": {"Vzz_1e21_V_per_m2": 0.071, "asymmetry": 0.0, "Vzz_axis": "along c (towards a neighbouring P)", "isotope": "39K", "quadrupole_coupling_size_MHz": 0.103, "highest_NQR_line_MHz": 0.052}, "K2": {"Vzz_1e21_V_per_m2": 3.53, "asymmetry": 0.0, "Vzz_axis": "along c", "isotope": "39K", "quadrupole_coupling_size_MHz": 5.15, "highest_NQR_line_MHz": 2.57}, "Cd": {"Vzz_1e21_V_per_m2": -33.2, "asymmetry": 0.0}, "P": {"Vzz_1e21_V_per_m2": 4.21, "asymmetry": 0.0}}}, "ground_state": {"method": "r²SCAN+rVV10", "program": "dft", "energy_above_hull_meV_per_atom": 0, "magnetic_order": "none"}, "run_times": {"this_property": ["r²SCAN+rVV10 single point with electric field gradients (7 atoms, 196 k-points): 13 s on 4 vCPUs (Intel Xeon)."]}}